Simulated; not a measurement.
{"formula": "LiBiCu2F8", "space_group": "I422", "property": "refractive index and optical absorption", "method": {"name": "r²SCAN by independent particles, moved to HSE06's gap, without excitons, local fields, phonons or spin–orbit coupling", "program": "dft", "known_error": "We have no test on magnets, and in our tests on 54 other crystals with direct gaps over 1.2 eV, it missed the refractive index measured below the gap by 3% on average."}, "notes": ["Spin–orbit coupling, which is left out, narrows the band gap by an estimated 0.06 eV, and may move the onsets by as much.", "The onsets share the error of HSE06's gap. In our tests on 44 magnetic insulators of 3d metals, HSE06 missed the measured gap, mostly an edge of absorption, by 0.7 eV on average, and was usually too wide.", "The remaining notes are on the crystal's structure and ground state.", "r²SCAN can choose the wrong magnetic order, or give one to a crystal that really has none."], "caution": "Some of these results are doubtful; see the notes after them.", "structure": {"cell": {"a": 5.328, "c": 10.32}, "sites": [["Li", "2a", 0, 0, 0], ["Bi", "2b", 0, 0, 0.5], ["Cu", "4d", 0, 0.5, 0.25], ["F", "16k", 0.1773, 0.3154, 0.8775]], "relaxed_in": "r²SCAN", "starting_structure": "a calculated one, made by putting other elements into a structure from the Materials Project or the Crystallography Open Database and relaxing it with the learned potential PET-OMat"}, "values": {"refractive_index_at_long_wavelengths": 1.61, "electronic_permittivity": 2.59, "refractive_index_at_589_nm": 1.62, "refractive_index_at_589_nm_by_polarisation": {"across c": 1.61, "along c": 1.65}, "birefringence_at_long_wavelengths": 0.03, "birefringence_at_589_nm": 0.035, "abbe_number": 53, "onset_of_direct_absorption_at_1_per_μm_eV": 5.03, "onset_above_band_gap_eV": 0.2, "onset_of_direct_absorption_at_10_per_μm_eV": 5.15, "direct_absorption_at_589_nm_per_μm": 0, "efficiency_of_an_ideal_solar_cell_0.5_μm_thick_by_direct_absorption_percent": 0.0}, "ground_state": {"method": "r²SCAN", "program": "dft", "energy_above_hull_meV_per_atom": 29, "magnetic_order": "antiferromagnetic"}, "notes_on_the_results": {"notes": ["Every transition is moved up by 2.70 eV, which makes the least direct gap 4.94 eV, as in HSE06. The band gap in HSE06 is 4.83 eV, and without phonons nothing is absorbed between the two.", "The transition across r²SCAN's least direct gap is forbidden or nearly so: its Kane energy 2|p|²/m is under 0.01 eV. No transition at that point up to 3.0 eV higher has a mean Kane energy of 1 eV.", "The polarisations' onsets lie close together: their spread, from where one reaches 1 per μm to where all do, is 0.03 eV.", "Up to 12 eV, the mean ε₂, smoothed by 0.1 eV, has 5 peaks, of which the lowest in energy and the most prominent are 0.67 at 5.2 eV, 0.30 at 5.9 eV, 3.0 at 9.8 eV and 2.6 at 11.3 eV.", "The shift exceeds the gap that it corrects, so the strength of the absorption near the edge is uncertain. Where that absorption is strong, the index is uncertain too, even at long wavelengths. In a magnet one shift for all transitions is crude, and those within an ion's own shell, which colour many such crystals, are missing. If p, d or f levels of Bi form a band edge, spin–orbit coupling mixes them, which can brighten a weak or forbidden transition, though not one that parity forbids.", "The remaining notes are on the crystal's structure and ground state.", "Without a U, the gap in r²SCAN of a compound with moments on an open d shell can be several times too narrow."]}, "run_times": {"this_property": ["HSE06 single point (24 atoms, 32 k-points, spin-polarised): 46 s on 16 vCPUs (Intel Xeon).", "r²SCAN single point with independent-particle optics (24 atoms, 128 k-points, 178 bands, k·p interpolation between the k-points, spin-polarised): 98 s on 16 vCPUs (Intel Xeon).", "r²SCAN single point with independent-particle optics (24 atoms, 128 k-points, 1 k-point for the optics, 34 empty bands, spin-polarised): 42 s on 16 vCPUs (Intel Xeon).", "Together these used 50 vCPU-minutes."]}}